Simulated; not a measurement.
{"formula": "MgNH", "space_group": "P6/m", "property": "point defect", "of": {"defect": "Al on Mg's site", "site": ["Mg", "6k", 0.1342, 0.7181, 0.5]}, "method": {"name": "HSE06 supercell at one k-point, with the atoms held where r²SCAN left them after a search in PBEsol, and corrected for its size", "program": "VASP 6.6.1, with our DFT code for the band gap and the permittivities, and pydefect 0.10.1 for the correction"}, "notes": ["Charges from +1 to −1 were calculated, in a supercell of 108 atoms whose images lie 11.0 Å apart. There, at one mean-value k-point, away from Γ, VASP relaxed twelve defect structures with PBEsol, and then, with r²SCAN, the best at each charge that the defect held. A relaxation stops, often at its first step in the second functional, once it is predicted to gain under 4 meV more in the first or 8 meV in the second, and that gain is counted. One that runs out of steps may have up to 50 meV left. The size correction (after Kumagai and Oba) uses a static permittivity of 5.3 to 7.4 by axis. Of two sites it is on the one that is lowest at a charge of +1, by 0.08 eV in PBEsol. Its other charges were started only there, and on another site its levels may differ.", "Only the nearest neighbours are listed, so longer bonds may be left out.", "The remaining notes are on the crystal's structure and ground state.", "A real form can lie above another if it is made at high pressure or temperature. DFT can also misrank two forms, as r²SCAN puts rutile above anatase, and hcp Co above bcc.", "The gap in r²SCAN is typically 20 to 30% too narrow, by our tests."], "caution": "Some of these results are doubtful; see the notes after them.", "values": {"host_band_gap_eV": 3.51, "stable_charges": [1, 0], "transition_levels": [{"charges": "+1/0", "above_valence_band_eV": 3.39, "below_conduction_band_eV": 0.12, "kind": "shallow donor"}]}, "structure": {"cell": {"a": 11.551, "c": 3.683}, "sites": [["Mg", "6j", 0.0709, 0.4269, 0], ["Mg", "6k", 0.1342, 0.7181, 0.5], ["N", "6j", 0.1376, 0.632, 0], ["N", "6k", 0.0756, 0.3459, 0.5], ["H", "6j", 0.2377, 0.6649, 0], ["H", "6k", 0.0571, 0.2493, 0.5]], "relaxed_in": "r²SCAN", "starting_structure": "a measured one from the Crystallography Open Database"}, "ground_state": {"method": "r²SCAN", "program": "our DFT code", "energy_above_hull_meV_per_atom": 6, "magnetic_order": "none"}, "notes_on_the_results": {"notes": ["VASP then ran HSE06 on three of the defect's structures and on the perfect cell, with the atoms held. Those are the states that were stable in r²SCAN or might become so, and the hybrid hasn't tested any other charge. The valence-band top is the perfect cell's highest level, moved by r²SCAN's step from its k-point to the true top, and the gap of 3.5 eV is HSE06's by our DFT code.", "As the Fermi level rises through the gap, the defect's charge goes from +1 to 0. (+1/0) is shallow: no deeper state of its electron was found, and a hydrogen-like model with a calculated band mass of 0.39 free-electron masses binds it by roughly 0.12 eV. No negative state was found to be stable in the gap (though the crossing (+1/−1) lies only 0.03 eV inside the conduction band).", "Counting from the valence-band top, the study from r²SCAN's energies, in the same gap, has (+1/0) shallow, about 0.12 eV from the conduction-band bottom by a hydrogen-like model.", "At a charge of +1, it has 4 N at 1.91 to 1.94 Å and 4 H at 2.30 to 2.40 Å, where Mg had 4 N at 2.10 to 2.15 Å and 4 H at 2.33 to 2.44 Å.", "In HSE06 some of the charge is in a band at a charge of 0, so that state is left out.", "At a charge of −1, HSE06 leaves a force of 0.7 eV/Å, net of any in the perfect cell, on an atom of a localised state that misses being stable by 0.18 eV, so that state might gain up to some tenths of an eV by relaxing.", "At a charge of −1 the extra electrons spread widely from each of the search's usual starting structures that settled in PBEsol, whose conduction band lies too low. So four distorted starting structures were relaxed again at a k-point where that band lies 0.67 eV higher. The lowest structure that kept those electrons localised was relaxed in r²SCAN at the usual k-point, and kept them there too.", "These further numbers aren't settled. A state at a charge of 0 isn't counted, since some of the charge is in a band. If it is counted, then by HSE06's own states, at +1, 0 and −1, (+1/0) lies 0.18 eV inside the conduction band. The energy of so spread an electron depends on the cell. At its one k-point, the perfect crystal's lowest empty level lies 0.45 eV above the conduction-band bottom, and the electron gains up to 0.10 eV by exchange with itself.", "A shallow level's depth isn't the hybrid's own, since the model takes its mass and permittivity from the study in r²SCAN. HSE06 often makes so wide a gap too narrow, by a few tenths of an eV or, in the widest, by over 2 eV, so levels may lie further from one edge or both than is given, and one just inside the true gap may be missed.", "The remaining notes are on the crystal's structure and ground state.", "The crystal lies 6 meV per atom above another structure of this formula, one from our own calculations in space group Pnma."], "on_the_method": {"known_error": "Twenty donors' levels were 0.13 eV from measured ones on average, but the eight deeper than 0.1 eV were 0.3 off and the worst 1.2."}}, "run_times": {"this_property": ["Our DFT code, r²SCAN single point (36 atoms, 24 k-points): 11 s on 4 vCPUs (Intel Xeon).", "Our DFT code, HSE06 single point with band energies (36 atoms, 24 k-points, bands at 4 k-points): 2.4 min on 16 vCPUs (Intel Xeon).", "Our DFT code, r²SCAN single point with band energies (36 atoms, 72 k-points, bands at 4 k-points): 7 s on 16 vCPUs (AMD EPYC).", "Our DFT code, r²SCAN DFPT Γ-point phonons, permittivity and Born charges with their ground state (36 atoms, 72 k-points, further k-points of its own for the field's response): 1.7 min on 16 vCPUs (AMD EPYC).", "pydefect, finite-size charge corrections, 14 runs: 2 to 3 s each on 4 vCPUs (AMD EPYC), summing to 37 s.", "Its runs, timed or not, include those on the perfect crystal, and the semilocal search for the defect's structures."]}}